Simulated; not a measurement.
{"formula": "TiPd5Al", "space_group": "P4/mmm", "property": "Bader charges", "method": {"name": "r²SCAN, with Bader's analysis of the density", "program": "our DFT code", "known_error": "In our tests on over 100 crystals, our DFT code's and VASP's mean charges of an element differed by 0.01 e in the median, and by about 0.3 e at most, in perchlorates, where our DFT code's match a calculation with all the electrons."}, "notes": ["Sites are numbered by element in the order of the structure's list, and are given only where an element's atoms differ by 0.05 e or more.", "A Bader charge is not an oxidation state: in a salt it's usually smaller, and in an alloy it also counts how the atoms share the space.", "Our own script averages the atoms' charges, and gives any maximum of the density on a bond between two like atoms of a non-metal or metalloid to those atoms.", "Electrons between the atoms, as in an electride, count as an atom's unless the density has a maximum there."], "structure": {"cell": {"a": 3.963, "c": 6.824}, "sites": [["Ti", "1a", 0, 0, 0], ["Pd", "1c", 0.5, 0.5, 0], ["Pd", "4i", 0, 0.5, 0.2782], ["Al", "1d", 0.5, 0.5, 0.5]], "relaxed_in": "r²SCAN", "starting_structure": "a calculated one from the Alexandria database"}, "values": {"mean_charges_e": {"Ti": 1.59, "Pd": -0.72, "Al": 1.99}, "charges_of_unlike_sites_e": {"Pd1": -0.47, "Pd2": -0.78}, "mean_basin_volumes_Å3": {"Ti": 9.7, "Pd": 18.4, "Al": 5.6}}, "ground_state": {"method": "r²SCAN", "program": "our DFT code", "energy_above_hull_meV_per_atom": 48, "magnetic_order": "none"}, "run_times": {"this_property": ["Our DFT code, r²SCAN single point with Bader charges (7 atoms, 810 k-points): 33 s on 4 vCPUs (Intel Xeon)."]}}